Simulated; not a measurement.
{"formula": "AgCd2GaSe4", "space_group": "I-42m", "property": "Seebeck coefficient against doping and temperature", "of": {"carriers": "holes"}, "method": {"name": "Boltzmann equation at a constant relaxation time, on HSE06's bands with spin–orbit coupling, as our own script fitted them to its levels and r²SCAN's", "program": "The DFT code and BoltzTraP2 26.3.1", "known_error": "In our tests on 16 doped crystals with gaps under 1 eV in r²SCAN, it missed 66 measured coefficients by 20 μV/K in the median, and nine in ten by under 70."}, "notes": ["BoltzTraP2 interpolated the bands from 142 k-points that symmetry leaves distinct, and misses further points near the edges by about 1 meV.", "Each mass is that of one parabolic band with as many holes and the same conductivity or Seebeck coefficient.", "The values without an axis are for grains of all orientations side by side.", "While one sign of carrier conducts, the coefficient depends on how the relaxation time changes with energy, and not on its length. The second set of values has scattering in proportion to the density of states, which in doped crystals missed measurements by more, nearly always falling short, and sometimes had the wrong sign.", "Doping only moves the Fermi level in the static crystal's bands, which is crude at 10²¹ per cm³. Phonon drag and polarons are left out, and whether the crystal can be so doped or so heated isn't calculated.", "The remaining notes are on the crystal's structure and ground state.", "r²SCAN+rVV10 puts Cu's and Ag's filled d levels too high, so such a compound's gap is typically 0.6 to 1.1 eV too narrow, and can close."], "caution": "Some of these results are doubtful; see the notes after them.", "values": {"net_doping_per_cm3": [1e+18, 1e+19, 1e+20, 1e+21], "seebeck_coefficient_microvolt_per_K": {"300 K": [467, 278, 133, 52], "600 K": [607, 411, 231, 100], "900 K": [687, 489, 298, 138]}, "seebeck_coefficient_with_scattering_by_density_of_states_microvolt_per_K": {"300 K": [372, 184, 57, 5], "600 K": [496, 301, 128, 21], "900 K": [567, 377, 190, 50]}, "seebeck_coefficient_by_axis_microvolt_per_K": {"a": {"300 K": [489, 298, 141, 49], "600 K": [616, 419, 234, 97], "900 K": [688, 491, 299, 137]}, "c": {"300 K": [438, 251, 120, 58], "600 K": [594, 399, 226, 106], "900 K": [684, 487, 298, 142]}}, "conductivity_over_relaxation_time_1e18_per_ohm_m_s": {"300 K": [0.042, 0.41, 3.5, 26], "600 K": [0.033, 0.32, 3.0, 23], "900 K": [0.026, 0.26, 2.5, 20]}, "conductivity_over_relaxation_time_by_axis_1e18_per_ohm_m_s": {"a": {"300 K": [0.035, 0.35, 3.3, 25], "600 K": [0.031, 0.31, 2.9, 22], "900 K": [0.025, 0.25, 2.4, 19]}, "c": {"300 K": [0.057, 0.52, 3.7, 27], "600 K": [0.037, 0.36, 3.2, 25], "900 K": [0.028, 0.28, 2.7, 22]}}, "undoped_seebeck_coefficient_microvolt_per_K": {"900 K": -598}, "undoped_seebeck_coefficient_with_scattering_by_density_of_states_microvolt_per_K": {"900 K": -768}, "undoped_seebeck_coefficient_by_axis_microvolt_per_K": {"a": {"900 K": -605}, "c": {"900 K": -585}}, "undoped_conductivity_over_relaxation_time_1e18_per_ohm_m_s": {"900 K": 0.00095}, "undoped_conductivity_over_relaxation_time_by_axis_1e18_per_ohm_m_s": {"a": {"900 K": 0.00094}, "c": {"900 K": 0.00098}}, "undoped_carriers_of_each_sign_per_cm3": {"900 K": 4300000000000000.0}, "fermi_level_below_the_valence_band_top_eV": {"300 K": [-0.07, -0.01, 0.08, 0.25], "600 K": [-0.22, -0.1, 0.03, 0.23], "900 K": [-0.4, -0.22, -0.04, 0.19]}, "conductivity_mass_in_electron_masses": {"300 K": [0.67, 0.69, 0.81, 1.1], "600 K": [0.86, 0.87, 0.93, 1.2], "900 K": [1.1, 1.1, 1.1, 1.4]}, "seebeck_mass_in_electron_masses": {"300 K": [0.81, 0.85, 1.1, 1.8], "600 K": [1.2, 1.2, 1.4, 1.8], "900 K": [1.5, 1.5, 1.6, 1.8]}, "highest_power_factor_over_relaxation_time_1e10_W_per_m_K2_s": {"300 K": 7.6, "600 K": 24, "900 K": 39}, "doping_at_that_power_factor_per_cm3": {"300 K": 4e+20, "600 K": 7e+20, "900 K": 9e+20}, "seebeck_coefficient_at_that_power_factor_microvolt_per_K": {"300 K": 76, "600 K": 120, "900 K": 148}, "with_a_coefficient_of_at_least_100_microvolt_per_K": {"highest_power_factor_over_relaxation_time_1e10_W_per_m_K2_s": {"300 K": 7.2}, "doping_at_that_power_factor_per_cm3": {"300 K": 2e+20}, "seebeck_coefficient_at_that_power_factor_microvolt_per_K": {"300 K": 100}}, "gap_of_these_bands_eV": 1.39}, "structure": {"cell": {"a": 6.053, "c": 11.533}, "sites": [["Ag", "2a", 0, 0, 0], ["Cd", "4d", 0, 0.5, 0.25], ["Ga", "2b", 0, 0, 0.5], ["Se", "8i", 0.2334, 0.2334, 0.383]], "relaxed_in": "r²SCAN+rVV10", "starting_structure": "a calculated one from the Alexandria database"}, "ground_state": {"method": "r²SCAN+rVV10", "program": "dft", "energy_above_hull_meV_per_atom": 2, "magnetic_order": "none"}, "notes_on_the_results": {"notes": ["The bands are r²SCAN's, corrected by a fit to HSE06's own levels at 35 k-points. Near the edges the fit misses a point that is left out of it by about 3 meV, on average.", "The bands have a gap of 1.39 eV, against a gap of 0.86 eV in r²SCAN with spin–orbit coupling.", "Within 0.3 eV of their top, the valence bands have maxima at Γ (one valley) and at Γ (one valley, 0.12 eV lower).", "The undoped values hang on the gap, and the coefficient above all on the assumption that electrons and holes have the same relaxation time. At 900 K they hold only for a perfect crystal, since a real one's defects can outnumber so few carriers. At 900 K the coefficient can be tens of μV/K off, since the sums count no state over 18 kT from the Fermi level. At 300 and 600 K the gap is too wide for the sums to give them.", "The highest power factor is sought among the dopings of 10¹⁷ to 10²¹ per cm³ that give the coefficient the carriers' own sign, and leave the Fermi level within 0.5 eV of the gap. At 300 K its coefficient is under 100 μV/K in size, so the carriers' own conduction of heat would leave a poor thermoelectric."]}, "run_times": {"this_property": ["r²SCAN single point, 2 runs (8 atoms): 9 s (75 k-points) and 14 s (200 k-points) on 4 vCPUs (AMD EPYC).", "r²SCAN single point with band energies, 2 runs (8 atoms, 5×5×5 k-mesh): 10 s (bands at 3 k-points) and 25 s (bands at 70 k-points) on 4 vCPUs (AMD EPYC).", "r²SCAN+SOC single point with band energies, 5 runs (8 atoms, 5×5×5 k-mesh): from 15 s (bands at 5 k-points) to 37 s (bands at 68 k-points) on 16 vCPUs (AMD EPYC), summing to 2.1 min.", "r²SCAN+SOC single point with band energies (8 atoms, 5×5×5 k-mesh, bands at 2 k-points): 32 s on 4 vCPUs (AMD EPYC).", "Gaussian-process model of a hybrid's correction to the bands, 3 runs: 1 to 2 s each on 4 vCPUs (AMD EPYC), summing to 4 s.", "HSE06+SOC single point with band energies, 2 runs (8 atoms, 16 k-points, light settings): 3.7 min (bands at 18 k-points) and 3.8 min (bands at 12 k-points) on 16 vCPUs (AMD EPYC).", "BoltzTraP2, band interpolation and Boltzmann transport (8 atoms, 10 bands, 142 irreducible k-points): 9 s on 4 vCPUs (AMD EPYC).", "BoltzTraP2, band interpolation and search for valleys (8 atoms, 10 bands, 142 irreducible k-points): 8 s on 4 vCPUs (AMD EPYC).", "Together these used 2.7 vCPU-hours."]}}